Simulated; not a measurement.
{"material": "amorphous SiO₂/largely crystalline HfO₂ with an oxide layer of 50% Ga and 50% Sc", "family": "dipole layers between amorphous silica and largely crystalline hafnia", "design": {"dopant": "Ga", "codopant": "Sc", "share": 50}, "added_cations_1e14_per_cm2": {"Ga": 3.63, "Sc": 3.63}, "method": "Learned potentials made this structure. NEP89 quenched the two films, and PET-MAD relaxed them, and then, with every mass set to 25 u, melted the middle of the stack at 5000 K, held it at 3200 K for 4.5 ps, cooled it to 1400 K in 9 ps and then to 100 K, and relaxed it. r²SCAN at 500 eV (PAW, Γ point, dipole correction) then relaxed it for up to 12 steps, towards 0.12 eV/Å. Atoms tagged 0 stayed where the potentials put them, and those tagged 2 moved as one body. The undoped stacks' and crystalline oxides' values were calculated beforehand in the DFT code, with the same PAW files. A threshold shift is the vacuum step of a blank, which is the same stack with a layer of HfO₂, less this stack's.", "check_against_measurements": "This method missed its check: for six elements, differences between mean shifts were 0.32 V off, where 0.25 was allowed and predicting no change gives 0.44. That supports a large change's direction, and not its size. The other quantities are unchecked. No measured shift was compared for Ga. Measured with Sc alone, in other stacks: −0.05 V for a whole film of its oxide, with fixed charge taken out (Adachi et al., ECS Transactions 11(4), 157, 2007).", "limits": "There is no silicon channel, gate metal or fixed charge, and the layer was put at the interface by hand. The potentials have no explicit long-range electrostatics. PET-MAD's energies favour large dipoles more than r²SCAN's do, so it probably exaggerates differences between layers. The slab's free faces can set its gap. The melt's height is fixed by an assumed volume for each oxide, which the added thickness mostly repeats.", "note": "This is one small glass. Its step scatters from glass to glass by 0.6 to 1.2 V, depending on the layer, so only the mean of many is a prediction. A state's shares are as the DFT code divides it among the atoms, and another division would give other shares.", "zero_of_the_shifts": "The blank only adds HfO₂ to HfO₂, which should shift nothing, yet its vacuum step lies 0.26 ± 0.05 V from that of the stack with no layer, for an unknown cause. So the zero of these shifts is unsure by about that much, and those from the blank were mostly more negative than the measured ones. This layer's mean shift is negative from the blank and positive from the stack with no layer, so the calculation doesn't show which way it moves a threshold.", "threshold_shift_of_all_cells_V": {"mean": -0.052, "standard_error": 0.061, "cells": 126, "mean_from_the_stack_with_no_layer": 0.207}, "r2SCAN": {"vacuum_step_hafnia_less_silica_eV": -0.889, "slab_gap_eV": 3.971, "highest_filled_state_shares": {"O": 0.95, "Si": 0.0, "Hf": 0.04, "Sc": 0.01, "Ga": 0.0}, "lowest_empty_state_shares": {"O": 0.45, "Si": 0.03, "Hf": 0.06, "Sc": 0.39, "Ga": 0.06}, "threshold_shift_V": -0.67, "largest_force_left_eV_per_angstrom": 0.073, "dopants": {"Ga": {"effective_coordination_number": 3.87, "oxygen_bond_angstrom": 1.859, "share_of_its_oxygens_on_Si": 0.5, "share_of_its_oxygens_on_Hf": 0.29}, "Sc": {"effective_coordination_number": 4.12, "oxygen_bond_angstrom": 2.028, "share_of_its_oxygens_on_Si": 0.44, "share_of_its_oxygens_on_Hf": 0.38}}, "Si_O_Si_bridges": 41, "oxygens_on_one_Si": 14, "O_O_bonds": 0}, "structure_from_the_learned_potentials": {"cell_angstrom": [10.5, 10.5, 29.0], "elements": "O O Si O O O O Si Si O O Si O O O Si O O Si Si Si O O Si O O O Si O O Si Si O O O O O Si Si O O O Si Si O O Si O O Si O O O O O O O O O Si O Si Si O O O O Si Si O O Si O Hf O Hf O Hf Hf O O Hf Hf O O O O Hf O O O O O O O Hf O Hf O Hf O Hf O O Hf O O Hf O O O Hf O Hf O O O O O Hf O O O Hf O O O O Hf Hf O Hf Hf Hf O O O Hf O O O O O Hf Sc Sc O O Sc O O O O O O Ga O Ga O O O Sc Ga Ga", "tags": "01110100010100111001001000001100110001001010111011101010000110101111011111221112112122221122211211111212211122222222111112111212122112122221122211111111111111111111", "positions_angstrom": [[2.293, 9.936, 7.38], [8.038, 0.54, 9.922], [3.877, 6.807, 11.542], [2.705, 5.706, 10.875], [10.026, 10.475, 7.585], [9.501, 8.791, 11.065], [7.614, 9.796, 6.276], [3.198, 8.731, 6.786], [0.568, 2.601, 8.853], [4.026, 2.196, 13.483], [9.346, 1.275, 5.488], [4.535, 9.863, 11.778], [1.461, 1.271, 8.861], [9.196, 4.045, 5.62], [9.538, 4.497, 11.645], [6.561, 6.036, 9.987], [9.62, 6.939, 12.756], [6.15, 9.936, 8.432], [1.002, 10.329, 8.28], [7.962, 4.118, 11.691], [3.392, 6.002, 7.662], [3.493, 7.612, 7.938], [7.835, 2.505, 11.619], [0.441, 7.893, 5.985], [5.853, 1.203, 6.47], [0.282, 7.858, 7.627], [1.754, 5.787, 7.728], [6.083, 5.442, 6.927], [7.627, 7.094, 10.649], [5.758, 10.472, 10.895], [0.398, 6.431, 8.437], [9.341, 2.633, 6.409], [7.206, 4.603, 10.322], [3.551, 3.148, 10.967], [2.081, 8.043, 5.714], [0.166, 2.857, 7.311], [4.703, 9.292, 6.304], [2.973, 4.297, 9.978], [6.062, 10.117, 6.816], [10.09, 9.16, 5.404], [1.594, 1.99, 12.346], [6.029, 2.026, 8.931], [1.483, 7.086, 16.22], [9.2, 10.286, 6.18], [1.062, 9.384, 9.619], [1.468, 3.821, 9.517], [0.463, 1.043, 13.025], [9.614, 5.577, 7.842], [9.796, 0.871, 11.922], [3.204, 1.979, 12.12], [9.775, 2.442, 9.778], [6.267, 6.156, 8.37], [9.973, 7.117, 19.835], [4.55, 5.86, 6.461], [3.393, 0.474, 11.541], [10.116, 6.56, 5.474], [7.469, 5.895, 6.154], [5.995, 3.833, 6.931], [8.076, 2.392, 7.389], [6.458, 0.542, 9.578], [5.044, 9.816, 13.312], [9.087, 5.544, 6.265], [8.885, 1.58, 10.814], [3.85, 4.76, 8.632], [1.357, 7.85, 11.934], [4.008, 8.407, 11.23], [5.185, 6.174, 10.827], [0.486, 8.328, 10.641], [6.465, 2.39, 7.413], [7.264, 4.698, 13.029], [0.332, 6.766, 9.996], [8.494, 7.76, 11.846], [4.475, 4.423, 17.978], [8.148, 0.775, 19.423], [4.652, 0.567, 21.586], [8.144, 1.828, 23.165], [1.448, 4.558, 13.591], [1.135, 5.806, 19.445], [4.644, 0.879, 19.258], [6.39, 2.98, 23.594], [2.791, 1.891, 19.002], [6.723, 9.55, 14.322], [9.89, 4.414, 22.063], [6.368, 4.916, 19.829], [4.651, 5.816, 21.581], [9.897, 0.538, 23.539], [1.14, 0.572, 21.582], [4.646, 7.076, 23.162], [0.586, 6.912, 17.604], [4.6, 4.622, 14.699], [9.899, 8.229, 23.592], [8.147, 8.544, 21.779], [4.648, 8.543, 21.774], [6.429, 8.466, 15.918], [8.352, 9.89, 17.829], [4.644, 1.829, 23.165], [6.477, 9.916, 19.786], [4.466, 5.783, 19.475], [5.093, 7.458, 18.542], [6.403, 3.326, 17.982], [6.506, 3.466, 15.898], [1.141, 1.829, 23.164], [9.865, 1.932, 19.775], [1.141, 3.296, 21.773], [1.143, 7.08, 23.159], [4.7, 9.935, 17.839], [4.933, 1.978, 17.409], [9.87, 3.293, 18.177], [6.4, 0.538, 23.537], [4.644, 3.29, 21.77], [2.893, 5.787, 23.525], [9.896, 9.666, 22.066], [8.139, 5.822, 21.582], [2.892, 4.41, 22.06], [8.141, 3.295, 21.775], [1.135, 5.82, 21.579], [9.912, 3.492, 16.111], [2.845, 4.653, 20.023], [7.873, 0.486, 14.909], [9.854, 8.512, 18.425], [2.73, 8.081, 16.472], [2.894, 8.226, 23.591], [3.007, 10.026, 19.906], [6.492, 8.795, 17.885], [9.88, 4.613, 19.905], [6.394, 5.787, 23.538], [8.167, 4.557, 17.997], [6.394, 8.228, 23.596], [3.16, 8.679, 18.295], [6.399, 9.662, 22.068], [8.152, 0.571, 21.584], [1.055, 0.719, 19.304], [8.253, 5.861, 19.499], [6.392, 4.413, 22.065], [0.065, 1.884, 14.362], [9.891, 2.98, 23.592], [2.894, 0.537, 23.533], [8.145, 7.076, 23.166], [2.893, 2.978, 23.59], [0.257, 1.43, 17.526], [9.822, 9.884, 19.937], [1.146, 8.546, 21.768], [9.89, 5.788, 23.535], [2.897, 9.662, 22.065], [0.544, 5.544, 12.024], [4.515, 2.682, 15.345], [1.173, 9.474, 18.205], [0.816, 10.066, 13.538], [6.502, 4.991, 14.749], [3.676, 6.639, 13.116], [7.592, 8.459, 12.959], [8.126, 2.035, 17.721], [6.373, 2.012, 19.589], [2.741, 7.068, 19.409], [0.431, 7.653, 15.137], [0.958, 3.434, 15.099], [7.955, 7.407, 18.285], [0.436, 8.326, 13.497], [2.121, 5.663, 15.827], [1.22, 4.207, 18.145], [2.586, 2.959, 15.984], [9.258, 1.434, 15.979], [2.869, 3.354, 17.824], [3.017, 5.391, 14.255]]}, "structure_after_r2SCAN": {"cell_angstrom": [10.5, 10.5, 29.0], "elements": "O O Si O O O O Si Si O O Si O O O Si O O Si Si Si O O Si O O O Si O O Si Si O O O O O Si Si O O O Si Si O O Si O O Si O O O O O O O O O Si O Si Si O O O O Si Si O O Si O Hf O Hf O Hf Hf O O Hf Hf O O O O Hf O O O O O O O Hf O Hf O Hf O Hf O O Hf O O Hf O O O Hf O Hf O O O O O Hf O O O Hf O O O O Hf Hf O Hf Hf Hf O O O Hf O O O O O Hf Sc Sc O O Sc O O O O O O Ga O Ga O O O Sc Ga Ga", "tags": "01110100010100111001001000001100110001001010111011101010000110101111011111221112112122221122211211111212211122222222111112111212122112122221122211111111111111111111", "positions_angstrom": [[2.293, 9.936, 7.38], [7.981, 0.57, 9.96], [3.759, 6.928, 11.432], [2.632, 5.8, 10.779], [10.026, 10.475, 7.585], [9.425, 8.891, 10.896], [7.614, 9.796, 6.276], [3.198, 8.731, 6.786], [0.568, 2.601, 8.853], [3.976, 2.231, 13.433], [9.346, 1.275, 5.488], [4.332, 9.938, 11.64], [1.461, 1.271, 8.861], [9.196, 4.045, 5.62], [9.427, 4.576, 11.631], [6.485, 6.105, 9.983], [9.436, 7.113, 12.666], [6.15, 9.936, 8.432], [1.002, 10.329, 8.28], [7.86, 4.192, 11.682], [3.392, 6.002, 7.662], [3.493, 7.612, 7.938], [7.769, 2.576, 11.605], [0.441, 7.893, 5.985], [5.853, 1.203, 6.47], [0.282, 7.858, 7.627], [1.754, 5.787, 7.728], [6.083, 5.442, 6.927], [7.516, 7.215, 10.583], [5.634, 10.526, 10.86], [0.398, 6.431, 8.437], [9.341, 2.633, 6.409], [7.114, 4.671, 10.314], [3.524, 3.255, 10.976], [2.081, 8.043, 5.714], [0.166, 2.857, 7.311], [4.703, 9.292, 6.304], [2.929, 4.356, 9.964], [6.062, 10.117, 6.816], [10.09, 9.16, 5.404], [1.528, 2.166, 12.352], [6.029, 2.026, 8.931], [1.184, 7.468, 16.06], [9.2, 10.286, 6.18], [1.096, 9.379, 9.595], [1.446, 3.838, 9.493], [0.393, 1.201, 12.999], [9.614, 5.577, 7.842], [9.75, 0.95, 11.89], [3.13, 2.074, 12.084], [9.747, 2.472, 9.751], [6.267, 6.156, 8.37], [9.666, 7.569, 19.63], [4.55, 5.86, 6.461], [3.241, 0.599, 11.408], [10.116, 6.56, 5.474], [7.469, 5.895, 6.154], [5.995, 3.833, 6.931], [8.076, 2.392, 7.389], [6.416, 0.552, 9.578], [4.769, 9.83, 13.183], [9.087, 5.544, 6.265], [8.825, 1.657, 10.797], [3.85, 4.76, 8.632], [1.215, 7.93, 11.929], [3.817, 8.509, 11.016], [5.105, 6.289, 10.798], [0.414, 8.375, 10.592], [6.465, 2.39, 7.413], [7.131, 4.828, 12.969], [0.268, 6.8, 9.98], [8.372, 7.951, 11.734], [4.191, 4.862, 17.743], [7.858, 1.22, 19.202], [4.342, 1.03, 21.344], [7.834, 2.292, 22.923], [1.279, 4.773, 13.517], [0.835, 6.245, 19.222], [4.362, 1.292, 19.055], [6.08, 3.443, 23.352], [2.496, 2.327, 18.812], [6.514, 9.836, 14.1], [9.58, 4.878, 21.821], [6.071, 5.355, 19.586], [4.341, 6.28, 21.339], [9.587, 1.001, 23.297], [0.83, 1.035, 21.34], [4.336, 7.539, 22.92], [0.303, 7.313, 17.448], [4.363, 4.844, 14.53], [9.59, 8.693, 23.35], [7.837, 9.008, 21.537], [4.339, 9.007, 21.532], [6.24, 8.786, 15.701], [8.061, 10.348, 17.58], [4.335, 2.292, 22.923], [6.165, 10.361, 19.546], [4.17, 6.239, 19.233], [4.791, 7.892, 18.275], [6.123, 3.769, 17.836], [6.254, 3.782, 15.758], [0.832, 2.292, 22.922], [9.566, 2.392, 19.552], [0.831, 3.759, 21.53], [0.833, 7.543, 22.917], [4.406, 10.364, 17.593], [4.664, 2.39, 17.282], [9.568, 3.735, 17.939], [6.09, 1.002, 23.295], [4.334, 3.754, 21.528], [2.583, 6.25, 23.282], [9.587, 10.13, 21.824], [7.83, 6.285, 21.34], [2.582, 4.873, 21.818], [7.831, 3.758, 21.532], [0.825, 6.283, 21.337], [9.608, 3.85, 15.858], [2.552, 5.09, 19.768], [7.522, 0.865, 14.722], [9.551, 8.95, 18.215], [2.388, 8.525, 16.242], [2.584, 8.69, 23.348], [2.717, 10.456, 19.667], [6.193, 9.235, 17.644], [9.577, 5.065, 19.663], [6.085, 6.25, 23.296], [7.874, 5.018, 17.747], [6.084, 8.692, 23.354], [2.862, 9.113, 18.053], [6.09, 10.125, 21.826], [7.842, 1.034, 21.342], [0.758, 1.159, 19.07], [7.96, 6.311, 19.266], [6.083, 4.877, 21.823], [-0.113, 2.05, 14.292], [9.582, 3.444, 23.35], [2.584, 1.001, 23.29], [7.836, 7.54, 22.924], [2.583, 3.442, 23.348], [-0.047, 1.853, 17.319], [9.51, 10.337, 19.702], [0.836, 9.01, 21.526], [9.58, 6.251, 23.292], [2.587, 10.126, 21.823], [0.377, 5.701, 11.984], [4.302, 2.952, 15.251], [0.869, 9.901, 17.996], [0.804, 10.235, 13.481], [6.257, 5.273, 14.596], [3.549, 6.848, 13.006], [7.507, 8.79, 12.778], [7.828, 2.478, 17.53], [6.094, 2.458, 19.419], [2.454, 7.505, 19.176], [0.028, 7.96, 15.049], [0.714, 3.647, 14.969], [7.647, 7.877, 18.105], [0.244, 8.547, 13.398], [1.885, 6.076, 15.69], [0.914, 4.632, 17.917], [2.347, 3.303, 15.843], [8.892, 1.802, 15.808], [2.579, 3.804, 17.661], [2.803, 5.675, 14.179]]}, "run_times": ["melt and quench of 2 cells with the learned potential PET-MAD, 64 runs (164 atoms): 2,582 to 6,351 s each on 4 vCPUs (AMD EPYC, Intel Xeon).", "r²SCAN relaxation, 127 runs (164 atoms): 113 to 1,102 s each on 16 vCPUs (AMD EPYC, Intel Xeon).", "HSE06 single point, 4 runs (164 atoms): 692 to 893 s each on 16 vCPUs (AMD EPYC, Intel Xeon)."]}